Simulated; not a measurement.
{"formula": "BaAt3", "space_group": "P2_1/m", "property": "electric field gradients and quadrupole couplings", "method": {"name": "r²SCAN+rVV10", "program": "dft", "known_error": "In our tests on 74 crystals, 83 quadrupole couplings of various elements lay typically 10% from the measured ones, and within 25% four times in five, though small ones can be far off."}, "notes": ["The gradients are for atoms at rest. Vzz is the tensor's principal value of largest size. A coupling is the size of eQVzz/h, for the isotope's tabulated quadrupole moment Q (Stone, IAEA, INDC(NDS)-0833, 2021). A site's number counts its element's sites in the structure's order.", "Spin–orbit coupling is left out, which can move the gradients at and beside At. In our tests it moved some heavy elements' by next to nothing, and Bi's in Bi₂Se₃ by over half.", "We haven't compared a gradient at At1, At2 and At3 with measurement, so the known error doesn't cover it.", "The remaining notes are on the crystal's structure and ground state.", "Nearly all the compounds of At from which the hull is built are copies of like elements' compounds, so a missing competing phase is likelier than usual.", "Spin–orbit coupling, left out unless a result names it, is strong in At. In our r²SCAN tests it raised four astatides' formation energies by 0.2 eV per At atom, lowered KAtF₄'s by as much, and narrowed the astatides' gaps by up to 0.9 eV."], "caution": "Some of these results are doubtful; see the notes after them.", "values": {"sites": {"Ba": {"Vzz_1e21_V_per_m2": 1.95, "asymmetry": 0.79, "Vzz_axis": "at 45° to its shortest bond (to At)", "isotope": "137Ba", "quadrupole_coupling_size_MHz": 11.1, "highest_NQR_line_MHz": 6.13}, "At1": {"Vzz_1e21_V_per_m2": 139, "asymmetry": 0.09}, "At2": {"Vzz_1e21_V_per_m2": 139, "asymmetry": 0.11}, "At3": {"Vzz_1e21_V_per_m2": -7.52, "asymmetry": 0.86}}}, "structure": {"cell": {"a": 6.744, "b": 5.085, "c": 10.992, "beta": 98.81}, "sites": [["Ba", "2e", 0.2058, 0.25, 0.3226], ["At", "2e", 0.0913, 0.25, 0.8556], ["At", "2e", 0.5872, 0.25, 0.8558], ["At", "2e", 0.7362, 0.25, 0.4442]], "relaxed_in": "r²SCAN+rVV10", "starting_structure": "a guess, made by putting other elements into another crystal's structure, with its cell estimated from like compounds, by learned potentials and a fit to DFT's volumes"}, "ground_state": {"method": "r²SCAN+rVV10", "program": "dft", "energy_above_hull_meV_per_atom": 4, "magnetic_order": "none"}, "notes_on_the_results": {"notes": ["At At1, At2 and At3, a coarser mesh of k-points may change the gradient by up to a quarter, or by 0.04 × 10²¹ V/m² where it is small.", "Where the asymmetry is near 1, Vzz's sign and axis say little.", "The remaining notes are on the crystal's structure and ground state.", "Spin–orbit coupling takes the ground state's density of states at the Fermi level from 0.12 to 0.14 per eV per atom."]}, "run_times": {"this_property": ["r²SCAN+rVV10 single point with electric field gradients, 2 runs (8 atoms): 18 s (540 k-points) and 2.8 min (1,080 k-points) on 16 vCPUs."]}}